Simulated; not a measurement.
{"formula": "ZrCr2", "space_group": "I4_122", "property": "the elastic constants, and the bulk, shear and Young's moduli", "method": {"name": "small strains, starting from the crystal as relaxed in r²SCAN+D4", "program": "our DFT code", "run_in": "r²SCAN+D4", "as_run": ["Our DFT code strained the relaxed crystal, in r²SCAN+D4."], "by_quantity": ["elastic constant C₁₁, elastic constant C₁₂, elastic constant C₁₃, elastic constant C₃₃, elastic constant C₄₄, elastic constant C₆₆: r²SCAN+D4; in the listed cell's axes, as a mean over any domains of the calculated I4_1/amd structure"], "in_general": "The cell is strained slightly along each independent direction, its atoms are relaxed, and the elastic constants are read from the stresses, in the ground state's own method and magnetic order. The moduli are Hill's means for a dense polycrystal at 0 K. They say how a perfect crystal gives at first, and nothing of when it yields or breaks. Our DFT code, VASP or ABINIT gives the forces and stresses, and our own scripts fit the constants to them. Outside our DFT code they also relax the atoms, and they correct VASP's stress for its cutoff."}, "notes": ["Our DFT code strained the relaxed crystal, in r²SCAN+D4."], "structure": {"cell": {"a": 5.091, "c": 7.584}, "sites": [["Zr", "4a", 0, 0, 0], ["Cr", "8f", 0.4931, 0.25, 0.125]], "relaxed_in": "r²SCAN+D4", "starting_structure": "a measured one from the Crystallography Open Database"}, "values": {"bulk_modulus_in_GPa": 73, "shear_modulus_in_GPa": 58, "Young's_modulus_in_GPa": 138}, "notes_on_the_results": {"notes": ["Elastic constants in GPa (atoms relaxed under strains of about 2%, x along a and y in the plane of a and b): C₁₁ = 147, C₁₂ = 49.3, C₁₃ = 25.3, C₃₃ = 159, C₄₄ = 64.0, C₆₆ = 47.9.", "A polycrystal, by Hill's mean: bulk modulus 72.6 GPa, shear modulus 58.1 GPa, Young's modulus 138 GPa, Poisson's ratio 0.18.", "A scan of these strained cells with the program dftd4 found no sharp step in D4."]}, "run_times": {"this_calculation": ["Our DFT code, r²SCAN+D4 relaxation in a fixed cell for the elastic constants, 5 runs (12 atoms, 1,521 k-points, spin-polarised): from 2.5 min (2 steps) to 12 min (4 steps) on 16 vCPUs, summing to 33 min.", "dftd4, D4 dispersion coefficients under strain (12 atoms): 1 s on 4 vCPUs (Intel Xeon).", "Together these used 8.7 vCPU-hours."]}}